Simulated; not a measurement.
{"formula": "Cs2AgScI6", "space_group": "Fm-3m", "property": "spin–orbit splittings at the band edges", "method": {"name": "r²SCAN with spin–orbit coupling", "program": "dft", "known_error": "In our tests on 11 semiconductors with no atom heavier than tellurium, r²SCAN's split-off energies were typically 5% under the measured ones (in Carrier and Wei, arXiv:cond-mat/0403409), while its gaps are usually too narrow, and its spin splittings have had only one test against measurement (Sakano et al., arXiv:1205.3005)."}, "notes": ["The bands, and so the gap, were made self-consistent with spin–orbit coupling, with no atom moved.", "The crystal has an inversion, which with time reversal keeps every level twofold, so no band's spins are split.", "The remaining notes are on the crystal's structure and ground state.", "r²SCAN+rVV10 puts Cu's and Ag's filled d levels too high, so such a compound's gap is typically 1 to 2 eV too narrow, and can close.", "With spin–orbit coupling a gap in r²SCAN+rVV10 is usually too narrow, so it needn't be nearer the real one than the gap without."], "values": {"r²SCAN_gap_without_the_coupling_eV": 2.47, "r²SCAN_gap_with_the_coupling_eV": 2.23, "valence_top_at": "L", "conduction_bottom_at": "X", "valence_spin_splitting_meV": 0, "valence_spin_splitting_coefficient_α_eV_Å": 0, "conduction_spin_splitting_meV": 0, "conduction_spin_splitting_coefficient_α_eV_Å": 0}, "structure": {"cell": {"a": 11.728}, "sites": [["Cs", "8c", 0.25, 0.25, 0.25], ["Ag", "4a", 0, 0, 0], ["Sc", "4b", 0.5, 0.5, 0.5], ["I", "24e", 0.2546, 0, 0]], "relaxed_in": "r²SCAN+rVV10", "starting_structure": "a calculated one from the Open Quantum Materials Database"}, "ground_state": {"method": "r²SCAN+rVV10", "program": "dft", "energy_above_hull_meV_per_atom": 21, "magnetic_order": "none"}, "notes_on_the_results": {"notes": ["Without the coupling, neither edge is a threefold level that lies clear of the other bands, so no split-off energy is given."]}, "run_times": {"this_property": ["r²SCAN single point, 2 runs (10 atoms): 8 s (3×3×3 k-mesh) and 15 s (5×5×5 k-mesh) on 4 vCPUs (Intel Xeon).", "r²SCAN single point with band energies, 2 runs (10 atoms, 3×3×3 k-mesh): 12 s (bands at 22 k-points) and 22 s (bands at 21 k-points) on 4 vCPUs.", "r²SCAN+SOC single point with band energies (10 atoms, 3×3×3 k-mesh, with a search for the band edges over many further k-points): 9 s on 16 vCPUs (Intel Xeon).", "Together these used 6.2 vCPU-minutes."]}}